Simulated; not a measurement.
{"formula": "GdPd2Al3", "space_group": "P6/mmm", "property": "magnetic moments under pressure", "method": {"name": "r²SCAN, from cells of slightly less and more volume with the shape and atoms relaxed, at 0 K", "program": "dft", "known_error": "In our tests of r²SCAN on three strongly magnetic metals, the net moment's fall with pressure was within 12% of the measured one in two of them, but three times too small in YFe₂, and in 29 crystals whose d ln m/d ln V was 1 or more, another meta-GGA found no magnetic order in half, and typically differed by a factor of two in the rest."}, "notes": ["The remaining notes are on the crystal's structure and ground state.", "r²SCAN can choose the wrong magnetic order in a metal."], "caution": "The crystal's structure or ground state is in some doubt; see the notes after the results.", "structure": {"cell": {"a": 5.386, "c": 4.212}, "sites": [["Gd", "1a", 0, 0, 0], ["Pd", "2c", "1/3", "2/3", 0], ["Al", "3g", 0.5, 0, 0.5]], "relaxed_in": "r²SCAN", "starting_structure": "a measured one from the Crystallography Open Database"}, "values": {"log_moment_slope_with_log_volume": 0.04, "hydrostatic_bulk_modulus_GPa": 120}, "ground_state": {"method": "r²SCAN", "program": "dft", "energy_above_hull_meV_per_atom": 0, "magnetic_order": "antiferromagnetic", "kind_of_order_is_decided_in_this_method": false}, "notes_on_the_results": {"notes": ["With 2% less and more volume (steps of 0.02 in ln V), and the shape and atoms relaxed, in the same magnetic order, the pressure changes by +2.52 and −2.30 GPa, which is a bulk modulus of 120 GPa. Each 1% of volume changes a by 0.37% and c by 0.25%.", "The integral of the spin density's size, which is 1.24 μB per atom, changes by −0.08% when squeezed and by +0.08% when stretched, so d ln m/d ln V is 0.04.", "The remaining notes are on the crystal's structure and ground state.", "The magnetic order is undecided, since the lowest states are too close to rank with confidence."]}, "run_times": {"this_property": ["r²SCAN relaxation in a fixed cell, 6 runs (12 atoms, 500 k-points, spin-polarised): from 21 s (1 step) to 45 s (3 steps) on 16 vCPUs (AMD EPYC), summing to 2.9 min."]}}